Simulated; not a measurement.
{"step": "Al(CH3)* + H* → Al* + CH4*", "face": "Mo(111)", "about": "Part of a network of reactions for the thermal atomic layer deposition of Mo on itself. The slab was cut from the crystal at rev-vdW-DF2's lattice (a = 3.149 Å), and is 9.7 Å thick, with its lowest 50% of atoms held. In rev-vdW-DF2 its surface energy is 8% above that of the lowest face that was tried, (110). In rev-vdW-DF2's tests of this slab with Cl, CO and an adatom, a finer k-mesh than the energies' moved an energy of adsorption by up to 0.03 eV (1.5%), a wider cell (where the site was the same) by 0.010 eV (0.6%), and more held layers by 0.06 eV (3.7%), where the percentages are of those energies' mean size.", "method": "Plane-wave PAW DFT in our DFT code. rev-vdW-DF2 made the structures and vibrations, from starts that learned potentials proposed, and r²SCAN+rVV10, optB88-vdW and RPBE are single points on those structures. optB88-vdW is close kin to rev-vdW-DF2, so their agreement shows little, and RPBE has no dispersion, so it binds large fragments too weakly. A star marks what is adsorbed. Each fragment is alone in its cell on a clean face, where a film that grows is crowded and rough. Energies are electronic, with no zero-point energy unless they say so. The slab is Mo84, with its lowest 42 atoms held, in a cell of 1.20 nm² by 27.5 Å, with a dipole correction. Its k-mesh is 2×2 shifted for structures and 3×3 shifted for energies, which are extrapolated from a Gaussian smearing of 0.2 eV. Each energy had a search for lower electronic states. rev-vdW-DF2's also tested for a magnet, and the other methods have spin only where it found one. Wavenumbers are with the slab held still, so by the reduced mass the stretch of a bond to one of its atoms is too low, by up to about half where that atom is much the lighter. Reactants and products are each at their lowest found, and apart, from runs that aren't among those timed here. Atoms count as bonded within 1.22 times the sum of their covalent radii plus 0.1 Å, and hollows of different stacking aren't told apart.", "search": "The learned potential PET-MAD began 36 scans and 80 guesses with the bonds half made, and refined the lowest, which it also tried at 24 other places. Another learned potential climbed from 32 copies of the lowest tops. DFT tried 1 of the lowest paths, and a lower one may exist. Moves between sites and conformers are taken to be faster than the step. One calculator jumped between all these structures, which is the likely cause of any warning on its trajectory's energy.", "known_errors": ["Against 15 barriers of small molecules on Ru, Rh, Ir and NiAl, derived from measurements (three are those of functionals that match molecular beams, one of them RPBE), the mean absolute error was 0.41 eV (46% of the mean size) in rev-vdW-DF2, 0.50 (55%) in r²SCAN+rVV10, 0.35 (39%) in optB88-vdW and 0.16 (18%) in RPBE. On average rev-vdW-DF2 put the 7 from the gas 0.56 eV (77%) too low, the 5 splittings on the surface 0.29 eV (31%) too low and the 3 recombinations 0.28 eV (22%) too high. In rev-vdW-DF2, 29 differences between them of over 0.2 eV (0.87 on average) were 58% off, and 86% had the right sign. So rev-vdW-DF2 missed our pass mark (0.2 eV and 25%, with differences under 50% off and 85% right in sign). RPBE met it. Trends between faces are barely tested. No measured case had a halogen, a precursor or a large ligand, or was on Mo or a silicide.", "In all 26 whole reactions that were checked against tabulated enthalpies (of metal halides, carbonyls and RuO₄), all four methods put the way from the gaseous precursor to the film too far uphill, by a mean 1.6 to 1.9 eV a molecule (47% to 57% of the mean size). Their spread doesn't show this error, and how it's shared among the steps is unknown.", "A random 162 steps were searched again on PET-MAD alone, about three times as hard and from another seed. In rev-vdW-DF2 its top was over 0.1 eV lower (about 14% of a typical barrier) in 24, and that much higher in 11. Only 10 of the lower ones were converged saddles that lead to the products, and those were at most 0.5 eV lower.", "As a test of the program alone, VASP made r²SCAN+rVV10 single points on the same structures for 1099 steps of smaller fragments without spin. Its barriers differed from our DFT code's by a mean 0.004 eV (0.6% of their mean size), and by at most 0.03."], "outcome": "The top is a saddle that was converged on DFT's forces, with a negative curvature along its mode. DFT relaxations from its two sides gave the structures before and after it. Those could stop at 0.05 eV/Å, so either may be a shelf and no true minimum.", "top_above_the_reactants_eV": {"rev-vdW-DF2": 0.81, "r²SCAN+rVV10": 0.94, "optB88-vdW": 0.82, "RPBE": 0.78, "range": "0.16 eV, 19% of their mean size (0.13 eV without RPBE)"}, "reaction_energy_eV": {"rev-vdW-DF2": 0.15, "r²SCAN+rVV10": 0.24, "optB88-vdW": 0.12, "RPBE": 0.0, "range": "0.24 eV, 188% of their mean size (0.12 eV without RPBE)", "signs": "too near zero to tell"}, "rates": {"about": "By transition-state theory, at kT/h over the highest in free energy of the top and the two sides, with no tunnelling, diffusion or count of equivalent paths. Where two fragments meet, a constant is per site, and is to be multiplied by both coverages. The adsorbate's atoms vibrate harmonically on a rigid slab, with imaginary modes and those under 50 cm⁻¹ raised to that, which understates the entropy of what is loosely bound.", "°C": [200, 300, 400], "forward": {"rev-vdW-DF2_zero_point_change_to_the_top_eV": -0.01, "rev-vdW-DF2_prefactor_over_the_top_at_300_°C_per_s": "1.2e+13", "log10_rate_constant_per_s": {"rev-vdW-DF2": [4.4, 6.0, 7.1], "r²SCAN+rVV10": [3.1, 4.9, 6.1], "optB88-vdW": [4.4, 5.9, 7.0], "RPBE": [4.8, 6.3, 7.3], "range": [1.7, 1.4, 1.2], "range_without_RPBE": [1.3, 1.1, 1.0]}}, "backward": {"rev-vdW-DF2_zero_point_change_to_the_top_eV": -0.15, "rev-vdW-DF2_prefactor_over_the_top_at_300_°C_per_s": "1.0e+11", "log10_rate_constant_per_s": {"rev-vdW-DF2": [5.5, 6.5, 7.2], "r²SCAN+rVV10": [5.1, 6.1, 6.9], "optB88-vdW": [5.1, 6.1, 6.8], "RPBE": [4.3, 5.5, 6.3], "range": [1.2, 1.0, 0.9], "range_without_RPBE": [0.4, 0.4, 0.4]}}}, "in_rev-vdW-DF2": {"apart": {"Al(CH3)*": "Al to 7 Mo; C to 1 Mo", "H*": "H to 2 Mo", "Al*": "Al to 7 Mo", "CH4*": "no bond to the slab"}, "along_the_path": {"before": {"eV_against_the_top_on_the_structures_mesh": -0.89, "parting_Al1–C2_Å": 2.17, "forming_C2–H6_Å": 2.9, "bonded": "Al to 7 Mo; C to 1 Mo; H to 2 Mo"}, "top": {"eV_against_the_top_on_the_structures_mesh": 0.0, "parting_Al1–C2_Å": 3.67, "forming_C2–H6_Å": 1.57, "bonded": "Al to 7 Mo; C to 1 Mo; H to 2 Mo"}, "after": {"eV_against_the_top_on_the_structures_mesh": -0.59, "parting_Al1–C2_Å": 4.18, "forming_C2–H6_Å": 1.11, "bonded": "Al to 7 Mo"}}, "at_the_top": {"bonds_to_the_slab_Å": {"Al1–Mo(s)": [2.61, 2.75, 2.75, 2.79, 2.98, 3.03, 3.03], "C2–Mo(s)": [2.3], "H6–Mo(s)": [1.84, 2.05]}, "own_bonds_Å": {"C2–H3": 1.1, "C2–H4": 1.1, "C2–H5": 1.1}, "bader_charge_e": -0.0, "bader_charges_e": {"Al1": 0.4, "C2": -0.29, "H3": 0.02, "H4": 0.02, "H5": 0.02, "H6": -0.16}, "work_function_eV": {"clean": 4.27, "with_it": 4.2}, "d_band_centre_of_the_bonded_atoms_when_clean_eV": -0.18, "largest_move_of_a_slab_atom_Å": 0.22, "wavenumbers_cm-1": "838i 79 117 196 202 222 273 295 344 656 824 1129 1341 1398 1553 2919 3011 3028", "structure_Å": "Al1 0.00 0.00 0.97; C2 3.31 -0.67 2.41; H3 2.56 -1.40 2.73; H4 3.01 0.35 2.70; H5 4.26 -0.91 2.90; H6 4.19 -0.85 1.12; Mo(s) 0.10 -0.02 -1.63; Mo(s) -2.43 0.47 -0.68; Mo(s) 0.91 -2.39 -0.65; Mo(s) 1.74 1.87 -0.66; Mo(s) -0.79 2.45 0.02; Mo(s) 2.63 -0.51 0.22; Mo(s) -1.64 -1.99 0.03; Mo(s) 5.10 -0.98 -0.71"}}, "run_times": ["a search for a fragment's poses with the learned potential PET-MAD (89 atoms): 128 s on 16 vCPUs (AMD EPYC).", "a search for a step's saddles with the learned potential PET-MAD (90 atoms): 3,958 s on 16 vCPUs (Intel Xeon).", "rev-vdW-DF2 search for a saddle and its ends in our DFT code, with the learned potential PET-MAD choosing the steps (90 atoms): 1,585 s on 16 vCPUs (Intel Xeon).", "rev-vdW-DF2 relaxation of a slab in our DFT code (84 atoms): 71 s on 16 vCPUs (Intel Xeon).", "rev-vdW-DF2 single point on a slab in our DFT code, with a search for lower electronic states, 3 runs (84 to 90 atoms): 73 to 877 s each on 16 vCPUs (AMD EPYC, Intel Xeon).", "r²SCAN+rVV10 single point on a slab in our DFT code, with a search for lower electronic states, 2 runs (84 to 90 atoms): 220 to 349 s each on 16 vCPUs (AMD EPYC).", "optB88-vdW single point on a slab in our DFT code, with a search for lower electronic states, 2 runs (84 to 90 atoms): 70 to 125 s each on 16 vCPUs (AMD EPYC).", "RPBE single point on a slab in our DFT code, with a search for lower electronic states, 2 runs (84 to 90 atoms): 80 to 214 s each on 16 vCPUs (AMD EPYC, Intel Xeon).", "searches for saddles and their ends with a learned potential, and not DFT (90 atoms): 30 s on one shared H100.", "rev-vdW-DF2 force constants of an adsorbate by finite differences in our DFT code (90 atoms): 1,453 s on 16 vCPUs (Intel Xeon)."]}